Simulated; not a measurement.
{"formula": "CaRh2Ga3", "space_group": "Cmcm", "property": "core-level shift in X-ray photoemission", "of": {"line": "Ga 2p", "reference": "gallium, in space group 64"}, "method": {"name": "r²SCAN without spin–orbit coupling, with a core electron lifted to the Fermi level on one atom in a supercell of 48 atoms, and the valence electrons relaxed (ΔSCF). Our own script subtracts the reference crystal's result", "program": "VASP 6.6.1", "known_error": "In our tests on 43 lines of metals it missed the measured shifts by 0.3 eV on average, and Pd's and Pt's in intermetallics were about 0.6 too high."}, "notes": ["The sites of Ga are numbered as the structure lists them, and a value without a site is the mean over its atoms.", "A positive shift is a higher binding energy than the reference's. The initial-state part is from the level's depth in the ground state, and the screening part is positive where the hole is screened less well than in the reference. Satellites, vibrations and surfaces are left out.", "The level's depth is from the crystal's own cell, and the screening part from two runs of the supercell with the same settings, with the hole and without. There the hole's atom is a species of its own, and the others may have softer PAW files.", "The reference was calculated at its measured structure."], "values": {"binding_energy_from_the_fermi_level_eV": 1116.15, "binding_energy_shift_eV": -0.25, "initial_state_part_eV": -0.32, "screening_part_eV": 0.07, "binding_energy_from_the_fermi_level_by_site_eV": {"Ga1": 1116.27, "Ga2": 1116.09}, "binding_energy_shift_by_site_eV": {"Ga1": -0.13, "Ga2": -0.31}, "initial_state_part_by_site_eV": {"Ga1": -0.19, "Ga2": -0.38}, "screening_part_by_site_eV": {"Ga1": 0.07, "Ga2": 0.07}, "counted_from": "the Fermi level", "reference_counted_from": "the Fermi level"}, "structure": {"cell": {"a": 9.726, "b": 7.792, "c": 5.639}, "sites": [["Ca", "4c", 0, 0.1528, 0.25], ["Rh", "8e", 0.2904, 0, 0], ["Ga", "4c", 0, 0.5431, 0.25], ["Ga", "8g", 0.1825, 0.78, 0.25]], "relaxed_in": "r²SCAN", "starting_structure": "a calculated one from the Open Quantum Materials Database"}, "ground_state": {"method": "r²SCAN", "program": "our DFT code", "energy_above_hull_meV_per_atom": 0, "magnetic_order": "none"}, "run_times": {"this_property": ["VASP, r²SCAN ground state with its core levels, 2 runs: 2.0 min (4 atoms, 2,700 k-points) and 3.4 min (12 atoms, 420 k-points) on 16 vCPUs (AMD EPYC).", "VASP, r²SCAN ΔSCF core-level binding energy from a ground state and a core-hole run, 3 runs (36 k-points): from 2.7 min (32 atoms) to 9.5 min (48 atoms) on 16 vCPUs (AMD EPYC), summing to 21 min.", "Together these used 7.1 vCPU-hours.", "Its runs, timed or not, include those on its reference."]}}